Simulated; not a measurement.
{"formula": "AgSn2(PO4)3", "space_group": "R-3c", "property": "thermal expansion", "method": {"name": "harmonic phonons by finite displacements in r²SCAN", "program": "Our DFT code for the forces and phonopy 4.13 for the interpolation, with our own scripts for the force constants and sums", "known_error": "In our tests of r²SCAN, 11 of 136 crystals with a measured structure had an imaginary mode, and in 7 crystals whose lowest mode was at 20i to 73i cm⁻¹, VASP's lay within 9 cm⁻¹ of it."}, "notes": ["The values leave out spin–orbit coupling.", "The remaining notes are on the crystal's structure and ground state.", "r²SCAN puts Cu's and Ag's filled d levels too high, so such a compound's gap is typically 0.8 to 1.5 eV too narrow, and can close."], "caution": "Some of these results are doubtful; see the notes after them.", "structure": {"cell": {"a": 8.658, "c": 22.618}, "sites": [["Ag", "6b", 0, 0, 0], ["Sn", "12c", 0, 0, 0.147], ["P", "18e", 0.2915, 0, 0.25], ["O", "36f", 0.0232, 0.1899, 0.9114], ["O", "36f", 0.0275, 0.2089, 0.1942]], "relaxed_in": "r²SCAN", "starting_structure": "a calculated one from the Materials Cloud three-dimensional crystals database, as copied in the data set Massive Atomic Diversity"}, "values": {"mean_linear_expansion_at_300_K_1e-6_per_K": null}, "ground_state": {"method": "r²SCAN", "program": "our DFT code", "energy_above_hull_meV_per_atom": 0, "magnetic_order": "none"}, "notes_on_the_results": {"notes": ["No expansion was calculated, since the quasi-harmonic approximation needs every phonon to be real.", "There are imaginary modes at 2 of the 4 wavevectors that were calculated. The lowest calculated mode is 68i cm⁻¹ at Γ. It has 99% of its kinetic energy on O, and moves the atoms mostly perpendicular to c. O moves furthest. So the crystal would distort at 0 K, unless zero-point motion prevents it. Heat can make such a structure stable, which harmonic phonons can't show."]}, "run_times": {"this_property": ["Our DFT code, r²SCAN single point, 86 runs: from 11 s (36 atoms, 4×4×4 k-mesh) to 2.9 min (72 atoms, 32 k-points) on 16 vCPUs, summing to 81 min.", "Our DFT code, r²SCAN DFPT permittivity and Born charges with their ground state (36 atoms, 25 k-points, further k-points of its own for the field's response): 40 s on 16 vCPUs (AMD EPYC).", "phonopy, phonon spectrum and thermal properties from given force constants (36 atoms): 33 s on 4 vCPUs (Intel Xeon).", "phonopy, phonon density of states from given force constants (36 atoms): 10 s on 4 vCPUs (Intel Xeon).", "Together these used 22 vCPU-hours."]}}